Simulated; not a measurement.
{"formula": "Ba2Zn5Ge3", "space_group": "Ibam", "property": "electric field gradients and quadrupole couplings", "method": {"name": "r²SCAN", "program": "dft", "known_error": "In our tests on 74 crystals, 83 quadrupole couplings of various elements lay typically 10% from the measured ones, and within 25% four times in five, though small ones can be far off."}, "notes": ["The gradients are for atoms at rest. Vzz is the tensor's principal value of largest size. A coupling is the size of eQVzz/h, for the isotope's tabulated quadrupole moment Q (Stone, IAEA, INDC(NDS)-0833, 2021). A site's number counts its element's sites in the structure's order."], "caution": "Some of these results are doubtful; see the notes after them.", "structure": {"cell": {"a": 10.744, "b": 12.753, "c": 6.286}, "sites": [["Ba", "8j", 0.2423, 0.3759, 0], ["Zn", "4a", 0, 0, 0.25], ["Zn", "8g", 0, 0.2372, 0.25], ["Zn", "8j", 0.1196, 0.6275, 0], ["Ge", "4b", 0.5, 0, 0.25], ["Ge", "8j", 0.1346, 0.1236, 0]], "relaxed_in": "r²SCAN", "starting_structure": "a calculated one from the Alexandria database"}, "values": {"sites": {"Ba": {"Vzz_1e21_V_per_m2": 3.77, "asymmetry": 0.04, "isotope": "137Ba", "quadrupole_coupling_size_MHz": 21.5, "highest_NQR_line_MHz": 10.7}, "Zn1": {"Vzz_1e21_V_per_m2": -1.36, "asymmetry": 0.43, "Vzz_axis": "along a", "isotope": "67Zn", "quadrupole_coupling_size_MHz": 4.02, "highest_NQR_line_MHz": 1.17}, "Zn2": {"Vzz_1e21_V_per_m2": -3.23, "asymmetry": 0.28, "Vzz_axis": "at 37° to its shortest bond (to Ge)", "isotope": "67Zn", "quadrupole_coupling_size_MHz": 9.51, "highest_NQR_line_MHz": 2.81}, "Zn3": {"Vzz_1e21_V_per_m2": 1.24, "asymmetry": 0.56, "Vzz_axis": "along c", "isotope": "67Zn", "quadrupole_coupling_size_MHz": 3.64, "highest_NQR_line_MHz": 1.04}, "Ge1": {"Vzz_1e21_V_per_m2": -15.5, "asymmetry": 0.17, "isotope": "73Ge", "quadrupole_coupling_size_MHz": 73.6, "highest_NQR_line_MHz": 12.2}, "Ge2": {"Vzz_1e21_V_per_m2": 3.11, "asymmetry": 0.6, "isotope": "73Ge", "quadrupole_coupling_size_MHz": 14.7, "highest_NQR_line_MHz": 2.39}}}, "ground_state": {"method": "r²SCAN", "program": "dft", "energy_above_hull_meV_per_atom": 16, "magnetic_order": "none"}, "notes_on_the_results": {"notes": ["At Zn3, a coarser mesh of k-points changes the gradient by 6%.", "At Ba, Ge1 and Ge2, a coarser mesh of k-points may change the gradient by up to a quarter, or by 0.04 × 10²¹ V/m² where it is small."]}, "run_times": {"this_property": ["r²SCAN single point with electric field gradients, 2 runs (20 atoms): 25 s (256 k-points) and 37 s (500 k-points) on 16 vCPUs (AMD EPYC)."]}}